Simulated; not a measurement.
{"step": "Hf(NH3)I* → Hf(NH2)I* + H*", "face": "HfN(100)", "about": "Part of a network of reactions for the thermal atomic layer deposition of HfN on itself. The slab was cut from the crystal at rev-vdW-DF2's lattice (a = 4.529 Å), and is 6.9 Å thick, with its lowest 50% of atoms held and Hf and N outermost. In rev-vdW-DF2 it had the lowest surface energy of 6 endings with the film's own formula, of 6 low-index faces that aren't polar, each in its smallest cell. In rev-vdW-DF2's tests of this slab with Cl, CO and an adatom, a finer k-mesh than the energies' moved an energy of adsorption by up to 0.02 eV (1.1%), a wider cell (where the site was the same) by 0.01 eV (0.6%), and more held layers by 0.07 eV (3.0%), where the percentages are of those energies' mean size. Its low work function can bring the program's warning of density in the vacuum, but 7.5 Å more vacuum moved the energies of NH₃, NH₂ and Br by at most 0.001 eV (0.1% of their binding). Vibrations are taken on a rigid slab, so by the reduced mass the stretch of a bond to one of its N, other than H's, can be a quarter or more too low.", "method": "Plane-wave PAW DFT in our DFT code. rev-vdW-DF2 made the structures and vibrations, from starts that learned potentials proposed, and r²SCAN+rVV10, optB88-vdW and RPBE are single points on those structures. optB88-vdW is close kin to rev-vdW-DF2, so their agreement shows little, and RPBE has no dispersion, so it binds large fragments too weakly. A star marks what is adsorbed. Each fragment is alone in its cell on a clean face, where a film that grows is crowded and rough. Energies are electronic, with no zero-point energy unless they say so. The slab is Hf40N40, with its lowest 40 atoms held, in a cell of 1.03 nm² by 25 Å, with a dipole correction. Its k-mesh is 2×2 shifted for structures and 3×3 for energies, which are extrapolated from a Gaussian smearing of 0.2 eV. Each energy had a search for lower electronic states. rev-vdW-DF2's also tested for a magnet, and the other methods have spin only where it found one. Wavenumbers are with the slab held still, so by the reduced mass the stretch of a bond to one of its atoms is too low, by up to about half where that atom is much the lighter. Reactants and products are each at their lowest found, and apart, from runs that aren't among those timed here. Atoms count as bonded within 1.22 times the sum of their covalent radii plus 0.1 Å, and hollows of different stacking aren't told apart.", "search": "The learned potential PET-MAD began 18 scans and 40 guesses with the bonds half made, and refined the lowest, which it also tried at 24 other places. Another learned potential climbed from 32 copies of the lowest tops. DFT tried 1 of the lowest paths, and a lower one may exist. Moves between sites and conformers are taken to be faster than the step. One calculator jumped between all these structures, which is the likely cause of any warning on its trajectory's energy.", "known_errors": ["Against 15 barriers of small molecules on Ru, Rh, Ir and NiAl, derived from measurements (three are those of functionals that match molecular beams, one of them RPBE), the mean absolute error was 0.41 eV (46% of the mean size) in rev-vdW-DF2, 0.50 (55%) in r²SCAN+rVV10, 0.35 (39%) in optB88-vdW and 0.16 (18%) in RPBE. On average rev-vdW-DF2 put the 7 from the gas 0.56 eV (77%) too low, the 5 splittings on the surface 0.29 eV (31%) too low and the 3 recombinations 0.28 eV (22%) too high. In rev-vdW-DF2, 29 differences between them of over 0.2 eV (0.87 on average) were 58% off, and 86% had the right sign. So rev-vdW-DF2 missed our pass mark (0.2 eV and 25%, with differences under 50% off and 85% right in sign). RPBE met it. Trends between faces are barely tested. No measured case had a halogen, a precursor or a large ligand, or was on Mo or a silicide.", "In all 26 whole reactions that were checked against tabulated enthalpies (of metal halides, carbonyls and RuO₄), all four methods put the way from the gaseous precursor to the film too far uphill, by a mean 1.6 to 1.9 eV a molecule (47% to 57% of the mean size). Their spread doesn't show this error, and how it's shared among the steps is unknown.", "A random 162 steps were searched again on PET-MAD alone, about three times as hard and from another seed. In rev-vdW-DF2 its top was over 0.1 eV lower (about 14% of a typical barrier) in 24, and that much higher in 11. Only 10 of the lower ones were converged saddles that lead to the products, and those were at most 0.5 eV lower.", "As a test of the program alone, VASP made r²SCAN+rVV10 single points on the same structures for 1099 steps of smaller fragments without spin. Its barriers differed from our DFT code's by a mean 0.004 eV (0.6% of their mean size), and by at most 0.03."], "outcome": "The top is a saddle that was converged on DFT's forces, with a negative curvature along its mode. DFT relaxations from its two sides gave the structures before and after it. Those could stop at 0.05 eV/Å, so either may be a shelf and no true minimum.", "top_above_the_reactants_eV": {"rev-vdW-DF2": 0.4, "r²SCAN+rVV10": 0.48, "optB88-vdW": 0.4, "RPBE": 0.48, "range": "0.08 eV, 18% of their mean size (0.08 eV without RPBE)"}, "reaction_energy_eV": {"rev-vdW-DF2": -1.76, "r²SCAN+rVV10": -1.93, "optB88-vdW": -1.88, "RPBE": -1.54, "range": "0.39 eV, 22% of their mean size (0.17 eV without RPBE)", "signs": "agree"}, "rates": {"about": "By transition-state theory, at kT/h over the highest in free energy of the top and the two sides, with no tunnelling, diffusion or count of equivalent paths. Where two fragments meet, a constant is per site, and is to be multiplied by both coverages. The adsorbate's atoms vibrate harmonically on a rigid slab, with imaginary modes and those under 50 cm⁻¹ raised to that, which understates the entropy of what is loosely bound.", "°C": [200, 300, 400], "forward": {"rev-vdW-DF2_zero_point_change_to_the_top_eV": -0.19, "rev-vdW-DF2_prefactor_over_the_top_at_300_°C_per_s": "9.1e+11", "log10_rate_constant_per_s": {"rev-vdW-DF2": [9.7, 10.1, 10.4], "r²SCAN+rVV10": [8.8, 9.4, 9.8], "optB88-vdW": [9.7, 10.1, 10.4], "RPBE": [8.8, 9.4, 9.8], "range": [0.9, 0.7, 0.6], "range_without_RPBE": [0.9, 0.7, 0.6]}}, "backward": {"rev-vdW-DF2_zero_point_change_to_the_top_eV": -0.02, "rev-vdW-DF2_prefactor_over_the_top_at_300_°C_per_s": "3.5e+13", "log10_rate_constant_per_s": {"rev-vdW-DF2": [-9.3, -5.3, -2.4], "r²SCAN+rVV10": [-12.0, -7.5, -4.3], "optB88-vdW": [-10.6, -6.4, -3.4], "RPBE": [-7.8, -4.1, -1.4], "range": [4.2, 3.4, 2.9], "range_without_RPBE": [2.7, 2.2, 1.9]}}}, "in_rev-vdW-DF2": {"apart": {"Hf(NH3)I*": "Hf to 4 Hf and 1 N; I to 1 Hf", "Hf(NH2)I*": "Hf to 4 Hf and 1 N; I to 1 Hf; N to 1 Hf", "H*": "H to 1 Hf"}, "along_the_path": {"before": {"eV_against_the_top_on_the_structures_mesh": -0.34, "parting_N3–H6_Å": 1.03, "bonded": "Hf to 4 Hf and 1 N; I to 1 Hf"}, "top": {"eV_against_the_top_on_the_structures_mesh": 0.0, "parting_N3–H6_Å": 1.29, "bonded": "Hf to 4 Hf and 1 N; I to 1 Hf"}, "after": {"eV_against_the_top_on_the_structures_mesh": -1.76, "parting_N3–H6_Å": 2.53, "bonded": "Hf to 4 Hf and 1 N; I to 1 Hf; H to 1 Hf"}}, "at_the_top": {"bonds_to_the_slab_Å": {"Hf1–N(s)": [2.16], "Hf1–Hf(s)": [3.04, 3.15, 3.15, 3.28], "I2–Hf(s)": [3.02]}, "own_bonds_Å": {"Hf1–I2": 2.89, "Hf1–N3": 2.18, "N3–H4": 1.02, "N3–H5": 1.02, "Hf1–H6": 2.09, "N3–H6": 1.29}, "bader_charge_e": -0.13, "bader_charges_e": {"Hf1": 0.98, "I2": -0.66, "N3": -1.16, "H4": 0.37, "H5": 0.37, "H6": -0.03}, "work_function_eV": {"clean": 2.87, "with_it": 3.02}, "d_band_centre_of_the_bonded_atoms_when_clean_eV": 1.44, "largest_move_of_a_slab_atom_Å": 0.13, "wavenumbers_cm-1": "1204i 27 41 59 84 93 122 144 155 267 402 455 722 1084 1364 1503 3354 3455", "structure_Å": "Hf1 0.00 0.00 2.11; I2 -2.47 1.24 2.95; N3 1.36 -0.68 3.68; H4 2.08 -0.11 4.13; H5 1.32 -1.60 4.13; H6 1.83 -0.92 2.51; Hf(s) -2.20 1.11 -0.05; Hf(s) 0.89 2.13 -0.03; Hf(s) 1.94 -0.97 -0.03; Hf(s) -1.17 -1.99 -0.03; N(s) -0.14 0.07 -0.04"}}, "run_times": ["a search for a fragment's poses with the learned potential PET-MAD (86 atoms): 637 s on 16 vCPUs (Intel Xeon).", "a search for a step's saddles with the learned potential PET-MAD (86 atoms): 1,531 s on 16 vCPUs (AMD EPYC).", "rev-vdW-DF2 search for a saddle and its ends in our DFT code, with the learned potential PET-MAD choosing the steps (86 atoms): 1,641 s on 16 vCPUs (AMD EPYC).", "rev-vdW-DF2 relaxation of a slab in our DFT code (80 atoms): 41 s on 16 vCPUs (AMD EPYC).", "rev-vdW-DF2 single point on a slab in our DFT code, with a search for lower electronic states, 3 runs (80 to 86 atoms): 50 to 641 s each on 16 vCPUs (AMD EPYC, Intel Xeon).", "r²SCAN+rVV10 single point on a slab in our DFT code, with a search for lower electronic states, 2 runs (80 to 86 atoms): 185 to 281 s each on 16 vCPUs (AMD EPYC).", "optB88-vdW single point on a slab in our DFT code, with a search for lower electronic states, 2 runs (80 to 86 atoms): 68 to 121 s each on 16 vCPUs (AMD EPYC).", "RPBE single point on a slab in our DFT code, with a search for lower electronic states, 2 runs (80 to 86 atoms): 60 to 100 s each on 16 vCPUs (AMD EPYC).", "searches for saddles and their ends with a learned potential, and not DFT (86 atoms): 19 s on one shared H100.", "rev-vdW-DF2 force constants of an adsorbate by finite differences in our DFT code (86 atoms): 772 s on 16 vCPUs (AMD EPYC)."]}